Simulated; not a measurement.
{"formula": "Sc2PtSb", "space_group": "Amm2", "property": "electric field gradients and quadrupole couplings", "method": {"name": "r²SCAN", "program": "dft", "known_error": "These runs use's own PAW data, which differ from the ground state's."}, "notes": ["The gradients are for atoms at rest. Vzz is the tensor's principal value of largest size. A coupling is the size of eQVzz/h, for the isotope's tabulated quadrupole moment Q (Stone, IAEA, INDC(NDS)-0833, 2021). A site's number counts its element's sites in the structure's order.", "Spin–orbit coupling is left out, which can move the gradients at and beside Pt and Sb. In our tests it moved some heavy elements' by next to nothing, and Bi's in Bi₂Se₃ by over half.", "We haven't compared a gradient at Pt with measurement, so the known error doesn't cover it."], "caution": "Some of these results are doubtful; see the notes after them.", "structure": {"cell": {"a": 4.092, "b": 3.901, "c": 10.649}, "sites": [["Sc", "2a", 0, 0, 0], ["Sc", "2b", 0.5, 0, 0.2928], ["Pt", "2a", 0, 0, 0.7529], ["Sb", "2b", 0.5, 0, 0.5715]], "relaxed_in": "r²SCAN", "starting_structure": "a calculated one from the Alexandria database"}, "values": {"sites": {"Sc1": {"Vzz_1e21_V_per_m2": -3.16, "asymmetry": 0.13, "isotope": "45Sc", "quadrupole_coupling_size_MHz": 16.8, "highest_NQR_line_MHz": 3.6}, "Sc2": {"Vzz_1e21_V_per_m2": 3.14, "asymmetry": 0.79, "isotope": "45Sc", "quadrupole_coupling_size_MHz": 16.7, "highest_NQR_line_MHz": 3.34}, "Pt": {"Vzz_1e21_V_per_m2": -4.34, "asymmetry": 0.49, "Vzz_axis": "along c (towards a neighbouring Sc)"}, "Sb": {"Vzz_1e21_V_per_m2": -8.47, "asymmetry": 0.65, "isotope": "121Sb", "quadrupole_coupling_size_MHz": 111, "highest_NQR_line_MHz": 31.2}}}, "ground_state": {"method": "r²SCAN", "program": "dft", "energy_above_hull_meV_per_atom": 83, "magnetic_order": "none"}, "notes_on_the_results": {"notes": ["By Löwdin's projections in the DFT code, Pt's d orbitals hold 9.04 electrons, and dxy + dx²−y² − (dxz + dyz)/2 − dz² is +0.07, with z along the axis of Vzz. These counts move charge from anions to cations, so they compare only between sites with like neighbours, and to about 0.03 electron. A positive imbalance makes Vzz more positive, but uneven p orbitals, which aren't counted, often outweigh it.", "The gradient at Pt is what is left of large parts that cancel.", "At Sc1, Sc2 and Sb, a coarser mesh of k-points may change the gradient by up to a quarter, or by 0.04 × 10²¹ V/m² where it is small."]}, "run_times": {"this_property": ["r²SCAN single point with electric field gradients (4 atoms, 11,760 k-points): 3.0 min on 4 vCPUs (Intel Xeon).", "r²SCAN single point with electric field gradients on a coarser k-mesh as a check (4 atoms, 4,608 k-points): 2.2 min on 4 vCPUs (Intel Xeon).", "r²SCAN single point (4 atoms, 2,560 k-points): 62 s on 4 vCPUs (Intel Xeon).", "Together these used 25 vCPU-minutes."]}}